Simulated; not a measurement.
{"formula": "CeZn2", "space_group": "Imma", "property": "a calculation that gave no result", "of": {"calculation": "small strains"}, "method": {"name": "small strains, for the crystal as relaxed in r²SCAN", "program": "The DFT code for the ground state"}, "notes": ["The remaining notes are on the crystal's structure and ground state.", "r²SCAN leaves the 4f electron of trivalent Ce at the Fermi level, which can make an insulator a metal. A partly filled 4f shell has several states in r²SCAN, and a calculation can end in one that is up to 0.1 eV per atom above the lowest.", "r²SCAN can give a metal moments that are too large, or that the real one lacks, and can choose the wrong order."], "caution": "The crystal's structure or ground state is in some doubt; see the notes after the results.", "structure": {"cell": {"a": 4.617, "b": 7.463, "c": 7.379}, "sites": [["Ce", "4e", 0, 0.25, 0.0453], ["Zn", "8h", 0, 0.0633, 0.6638]], "relaxed_in": "r²SCAN", "starting_structure": "a measured one from the Crystallography Open Database"}, "ground_state": {"method": "r²SCAN", "program": "dft", "energy_above_hull_meV_per_atom": 0, "magnetic_order": "antiferromagnetic", "kind_of_order_is_decided_in_this_method": false}, "notes_on_the_results": {"notes": ["A strained cell's electrons did not reach self-consistency.", "The remaining notes are on the crystal's structure and ground state.", "The magnetic order is undecided, since the lowest states are too close to rank with confidence.", "In its magnetic order, a distortion strains the crystal by up to 0.3%, which is averaged out in the structure that is given."]}, "run_times": {"this_calculation": ["r²SCAN relaxation in a fixed cell for the elastic constants, with its SCF unconverged, 10 runs (12 atoms, 720 k-points, spin-polarised): 4.3 to 14 min each on 16 vCPUs (AMD EPYC), summing to 78 min.", "r²SCAN relaxation in a fixed cell for the elastic constants, 4 runs (12 atoms, 720 k-points, spin-polarised): from 10 min (4 steps) to 15 min (5 steps) on 16 vCPUs (AMD EPYC), summing to 52 min.", "Together these used 35 vCPU-hours."]}}